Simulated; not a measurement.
{"formula": "TlNi2Se2", "space_group": "I4/mmm", "property": "altermagnetism and spin splitting", "method": {"name": "r²SCAN", "program": "dft", "known_error": "Its classing of a given order agreed with a second analysis for all 137 antiferromagnets in our tests, so it is as sure as the calculated order and structure."}, "notes": ["The values leave out spin–orbit coupling.", "The remaining notes are on the crystal's structure and ground state.", "r²SCAN can give a metal moments that are too large, or that the real one lacks, and can choose the wrong order."], "caution": "The crystal's structure or ground state is in some doubt; see the notes after the results.", "structure": {"cell": {"a": 3.721, "c": 14.603}, "sites": [["Tl", "2a", 0, 0, 0], ["Ni", "4d", 0, 0.5, 0.25], ["Se", "4e", 0, 0, 0.3517]], "relaxed_in": "r²SCAN", "starting_structure": "a measured one from the Crystallography Open Database"}, "values": {"is_altermagnet": false, "largest_spin_moment_within_a_sphere_μB": 0.78}, "ground_state": {"method": "r²SCAN", "program": "dft", "energy_above_hull_meV_per_atom": 39, "magnetic_order": "antiferromagnetic"}, "notes_on_the_results": {"notes": ["In the calculated order, spins are parallel out to 5.88 Å, and opposed in all of the Ni–Ni pairs at 7.30 Å and in none at 7.44 Å. The real crystal's pattern can be another.", "It isn't an altermagnet, since a translation takes one spin's atoms to the other's, which makes the two spins' bands the same at every k-point. None of the orders that were searched is one.", "The remaining notes are on the crystal's structure and ground state.", "Its cell's c ends 9% longer than in the measured structure from which it began, which is beyond the usual error."]}}